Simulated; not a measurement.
{"formula": "YZnPS", "space_group": "R-3m", "property": "band gap", "method": {"name": "HSE06, without phonons or spin–orbit coupling, but for the values that name the coupling", "program": "dft", "known_error": "In our tests on 150 semiconductors to which it gave 1 to 4 eV, HSE06 missed the measured gap by 0.3 eV on average, and was up to about 1 eV too narrow in ionic ones."}, "notes": ["Coordinates of k are in the reciprocal axes of the conventional cell."], "structure": {"cell": {"a": 4.016, "c": 37.388}, "sites": [["Y", "6c", 0, 0, 0.0941], ["Zn", "6c", 0, 0, 0.3092], ["P", "6c", 0, 0, 0.3761], ["S", "6c", 0, 0, 0.2069]], "relaxed_in": "r²SCAN+rVV10", "starting_structure": "a calculated one from the Alexandria database"}, "values": {"band_gap_eV": 1.77, "gap_type": "indirect", "valence_top_at": "Γ", "conduction_bottom_at": "zone-boundary point k = (0, 0.5, 1)", "least_direct_gap_eV": 1.94, "least_direct_gap_at": "Γ", "band_gap_with_spin_orbit_eV": 1.75}, "ground_state": {"method": "r²SCAN+rVV10", "program": "dft", "energy_above_hull_meV_per_atom": 80, "band_gap_eV": 1.34, "magnetic_order": "none"}, "notes_on_the_results": {"notes": ["The gap with spin–orbit coupling is HSE06's, less the 0.02 eV that the coupling takes from the gap in r²SCAN on this structure."]}, "run_times": {"this_property": ["HSE06 single point with band energies (8 atoms, 100 k-points, bands at 2 k-points): 19 s on 16 vCPUs (AMD EPYC).", "r²SCAN single point, 2 runs (8 atoms): 6 s (64 k-points) and 7 s (256 k-points) on 4 vCPUs (AMD EPYC).", "r²SCAN single point with band energies, 2 runs (8 atoms, 64 k-points): 7 s (bands at 8 k-points) and 8 s (bands at 48 k-points) on 4 vCPUs (AMD EPYC).", "r²SCAN+SOC single point with band energies (8 atoms, 64 k-points, with a search for the band edges over many further k-points): 10 s on 16 vCPUs (AMD EPYC).", "Together these used 9.6 vCPU-minutes.", "Of these, the runs added for a study of the band edges with spin–orbit coupling (methods run: r²SCAN, r²SCAN+SOC) used 4.5 vCPU-minutes.", "A calculation may also rest on runs that weren't added for it."]}}